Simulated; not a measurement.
{"step": "C2H6* → 2 CH3*", "face": "Ni₂Al₃(10-11)", "about": "Part of a network of reactions for the thermal atomic layer deposition of Ni2Al3 on itself. The slab was cut from the crystal at rev-vdW-DF2's lattice (a = 4.023, c = 4.895 Å), and is 8.5 Å thick, with its lowest 56% of atoms held and Al outermost. In rev-vdW-DF2 it had the lowest surface energy of 27 endings of 9 low-index faces that aren't polar, each in its smallest cell, at chemical potentials midway between those of the film's equilibria with its two neighbouring solids. In rev-vdW-DF2's tests of this slab with Cl, CO and an adatom, a finer k-mesh than the energies' moved an energy of adsorption by up to 0.01 eV (0.9%), a wider cell (where the site was the same) by 0.01 eV (0.9%), and more held layers by 0.04 eV (2.9%), where the percentages are of those energies' mean size.", "method": "Plane-wave PAW DFT in our DFT code. rev-vdW-DF2 made the structures and vibrations, from starts that learned potentials proposed, and r²SCAN+rVV10, optB88-vdW and RPBE are single points on those structures. optB88-vdW is close kin to rev-vdW-DF2, so their agreement shows little, and RPBE has no dispersion, so it binds large fragments too weakly. A star marks what is adsorbed. Each fragment is alone in its cell on a clean face, where a film that grows is crowded and rough. Energies are electronic, with no zero-point energy unless they say so. The slab is Al60Ni30, with its lowest 50 atoms held, in a cell of 1.21 nm² by 27.5 Å, with a dipole correction. Its k-mesh is 2×2 shifted for structures and 3×3 for energies, which are extrapolated from a Gaussian smearing of 0.2 eV. Each energy had a search for lower electronic states. rev-vdW-DF2's also tested for a magnet, and the other methods have spin only where it found one. Wavenumbers are with the slab held still, so by the reduced mass the stretch of a bond to one of its atoms is too low, by up to about half where that atom is much the lighter. Reactants and products are each at their lowest found, and apart, from runs that aren't among those timed here. Free molecules and solids were relaxed in rev-vdW-DF2 too, in cells and meshes of their own, and each method has one cutoff for them and the slab. Atoms count as bonded within 1.22 times the sum of their covalent radii plus 0.1 Å, and hollows of different stacking aren't told apart.", "search": "The learned potential PET-MAD began 18 scans and 40 guesses with the bonds half made, and refined the lowest, which it also tried at 24 other places. Another learned potential climbed from 32 copies of the lowest tops. DFT tried 4 of the lowest paths, and a lower one may exist. Moves between sites and conformers are taken to be faster than the step. One calculator jumped between all these structures, which is the likely cause of any warning on its trajectory's energy.", "known_errors": ["Against 15 barriers of small molecules on Ru, Rh, Ir and NiAl, derived from measurements (three are those of functionals that match molecular beams, one of them RPBE), the mean absolute error was 0.41 eV (46% of the mean size) in rev-vdW-DF2, 0.50 (55%) in r²SCAN+rVV10, 0.35 (39%) in optB88-vdW and 0.16 (18%) in RPBE. On average rev-vdW-DF2 put the 7 from the gas 0.56 eV (77%) too low, the 5 splittings on the surface 0.29 eV (31%) too low and the 3 recombinations 0.28 eV (22%) too high. In rev-vdW-DF2, 29 differences between them of over 0.2 eV (0.87 on average) were 58% off, and 86% had the right sign. So rev-vdW-DF2 missed our pass mark (0.2 eV and 25%, with differences under 50% off and 85% right in sign). RPBE met it. Trends between faces are barely tested. No measured case had a halogen, a precursor or a large ligand, or was on Mo or a silicide.", "A random 162 steps were searched again on PET-MAD alone, about three times as hard and from another seed. In rev-vdW-DF2 its top was over 0.1 eV lower (about 14% of a typical barrier) in 24, and that much higher in 11. Only 10 of the lower ones were converged saddles that lead to the products, and those were at most 0.5 eV lower.", "As a test of the program alone, VASP made r²SCAN+rVV10 single points on the same structures for 1099 steps of smaller fragments without spin. Its barriers differed from our DFT code's by a mean 0.004 eV (0.6% of their mean size), and by at most 0.03."], "outcome": "The top is a saddle that was converged on DFT's forces, with a negative curvature along its mode. DFT relaxations from its two sides gave the structures before and after it. Those could stop at 0.05 eV/Å, so either may be a shelf and no true minimum.", "top_above_the_reactants_eV": {"rev-vdW-DF2": 2.23, "r²SCAN+rVV10": 2.18, "optB88-vdW": 2.2, "RPBE": 2.23, "range": "0.05 eV, 2% of their mean size (0.05 eV without RPBE)"}, "top_above_the_free_molecule_eV": {"rev-vdW-DF2": 2.01, "r²SCAN+rVV10": 1.96, "optB88-vdW": 1.93, "RPBE": 2.32, "range": "0.39 eV, 19% of their mean size (0.08 eV without RPBE)", "signs": "agree"}, "reaction_energy_eV": {"rev-vdW-DF2": -0.83, "r²SCAN+rVV10": -0.96, "optB88-vdW": -0.91, "RPBE": -0.7, "range": "0.26 eV, 31% of their mean size (0.13 eV without RPBE)", "signs": "agree"}, "rates": {"about": "By transition-state theory, at kT/h over the highest in free energy of the top and the two sides, with no tunnelling, diffusion or count of equivalent paths. Where two fragments meet, a constant is per site, and is to be multiplied by both coverages. The adsorbate's atoms vibrate harmonically on a rigid slab, with imaginary modes and those under 50 cm⁻¹ raised to that, which understates the entropy of what is loosely bound.", "°C": [200, 300, 400], "forward": {"rev-vdW-DF2_zero_point_change_to_the_top_eV": -0.16, "rev-vdW-DF2_prefactor_over_the_top_at_300_°C_per_s": "2.1e+12", "log10_rate_constant_per_s": {"rev-vdW-DF2": [-9.9, -5.9, -3.1], "r²SCAN+rVV10": [-9.3, -5.5, -2.7], "optB88-vdW": [-9.5, -5.6, -2.8], "RPBE": [-9.9, -5.9, -3.1], "range": [0.6, 0.4, 0.4], "range_without_RPBE": [0.6, 0.4, 0.4]}}, "backward": {"rev-vdW-DF2_zero_point_change_to_the_top_eV": -0.03, "rev-vdW-DF2_prefactor_over_the_top_at_300_°C_per_s": "1.7e+13", "log10_rate_constant_per_s": {"rev-vdW-DF2": [-19.2, -13.5, -9.5], "r²SCAN+rVV10": [-20.0, -14.2, -10.0], "optB88-vdW": [-19.6, -13.8, -9.8], "RPBE": [-17.8, -12.4, -8.5], "range": [2.2, 1.8, 1.5], "range_without_RPBE": [0.8, 0.7, 0.5]}}, "from_the_gas": {"about": "Of an ideal gas that is trapped at every collision, and then either leaves or takes this step, on 15 sites a nm².", "collisions_per_site_and_s_at_10_Pa": [15000.0, 13000.0, 12000.0], "log10_chance_per_collision": {"rev-vdW-DF2": [-21.5, -17.7, -15.0], "r²SCAN+rVV10": [-20.9, -17.3, -14.7], "optB88-vdW": [-20.6, -17.0, -14.4], "RPBE": [-24.8, -20.5, -17.4], "range": [4.2, 3.5, 3.0], "range_without_RPBE": [0.9, 0.7, 0.6]}}}, "in_rev-vdW-DF2": {"apart": {"C2H6*": "no bond to the slab", "CH3*": "C to 1 Al"}, "along_the_path": {"before": {"eV_against_the_top_on_the_structures_mesh": -2.16, "parting_C1–C5_Å": 1.53, "bonded": "no bond to the slab"}, "top": {"eV_against_the_top_on_the_structures_mesh": 0.0, "parting_C1–C5_Å": 2.29, "bonded": "C to 1 Al"}, "after": {"eV_against_the_top_on_the_structures_mesh": -2.57, "parting_C1–C5_Å": 3.92, "bonded": "C to 1 Al (×2)"}}, "at_the_top": {"bonds_to_the_slab_Å": {"C1–Al(s)": [2.16]}, "own_bonds_Å": {"C1–H2": 1.09, "C1–H3": 1.09, "C1–H4": 1.09, "C5–H6": 1.09, "C5–H7": 1.09, "C5–H8": 1.09}, "bader_charge_e": -0.44, "bader_charges_e": {"C1": -0.54, "H2": 0.04, "H3": 0.03, "H4": 0.03, "C5": -0.07, "H6": 0.03, "H7": 0.03, "H8": 0.03}, "work_function_eV": {"clean": 3.87, "with_it": 3.71}, "moment_of_the_cell_μB": 0.71, "largest_move_of_a_slab_atom_Å": 0.27, "wavenumbers_cm-1": "668i 40 52 68 148 153 161 218 553 561 773 806 815 879 1317 1344 1379 1380 2951 3012 3098 3137 3171 3175", "structure_Å": "C1 0.00 0.00 2.35; H2 0.52 0.85 2.78; H3 -1.09 0.00 2.40; H4 0.51 -0.97 2.40; C5 -0.38 -0.63 4.52; H6 -0.94 -1.54 4.35; H7 -0.94 0.24 4.87; H8 0.65 -0.73 4.87; Al(s) 0.17 0.27 0.21"}}, "notes": ["No barrier was sought between the gas and its adsorbed state."], "run_times": ["a search for a fragment's poses with the learned potential PET-MAD (98 atoms): 252 s on 16 vCPUs (AMD EPYC).", "a search for a step's saddles with the learned potential PET-MAD (98 atoms): 1,234 s on 16 vCPUs (AMD EPYC).", "rev-vdW-DF2 search for a saddle and its ends in our DFT code, with the learned potential PET-MAD choosing the steps, 3 runs (98 atoms): 648 to 1,566 s each on 16 vCPUs (AMD EPYC, Intel Xeon).", "rev-vdW-DF2 relaxation of a slab in our DFT code (90 atoms): 31 s on 16 vCPUs (AMD EPYC).", "rev-vdW-DF2 single point on a slab in our DFT code, with a search for lower electronic states, 4 runs (90 to 98 atoms): 22 to 587 s each on 16 vCPUs (AMD EPYC, Intel Xeon).", "r²SCAN+rVV10 single point on a slab in our DFT code, with a search for lower electronic states, 3 runs (90 to 98 atoms): 209 to 847 s each on 16 vCPUs (AMD EPYC, Intel Xeon).", "optB88-vdW single point on a slab in our DFT code, with a search for lower electronic states, 3 runs (90 to 98 atoms): 123 to 554 s each on 16 vCPUs (AMD EPYC, Intel Xeon).", "RPBE single point on a slab in our DFT code, with a search for lower electronic states, 3 runs (90 to 98 atoms): 190 to 212 s each on 16 vCPUs (AMD EPYC, Intel Xeon).", "searches for saddles and their ends with a learned potential, and not DFT (98 atoms): 33 s on one shared H100.", "rev-vdW-DF2 force constants of an adsorbate by finite differences in our DFT code, 4 runs (98 atoms): 669 to 996 s each on 16 vCPUs (AMD EPYC, Intel Xeon)."]}